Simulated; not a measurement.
{"formula": "SrTa2O6", "space_group": "Pnma", "property": "relaxed structure and ground state", "method": {"name": "vdW-DF3-opt2", "program": "VASP 6.6.1", "in_general": "The crystal is relaxed with density functional theory in VASP, a plane-wave PAW code, using vdW-DF3-opt2, a nonlocal van der Waals functional, with spin. DFT starts from a learned potential's guess (PET-MAD or PET-OMat) where that lies near the starting structure, and from the starting structure too where the guess goes far. A few collinear magnetic orders are tried wherever a moment survives, and the relaxation keeps the starting symmetry unless such an order lowers it. All this is at 0 K, for perfectly ordered crystals, without zero-point energy, spin–orbit coupling or a Hubbard U. VASP gives the energies, forces and stresses, and our own optimiser moves the atoms and the cell, with the stress corrected for the finite cutoff."}, "structure": {"cell": {"a": 11.064, "b": 7.644, "c": 5.613}, "sites": [["Sr", "4c", 0.0395, 0.25, 0.0393], ["Ta", "8d", 0.1424, 0.5043, 0.537], ["O", "4c", 0.1466, 0.25, 0.466], ["O", "4c", 0.3709, 0.25, 0.1436], ["O", "8d", 0.0243, 0.5355, 0.2808], ["O", "8d", 0.2128, 0.0515, 0.8614]], "relaxed_in": "vdW-DF3-opt2", "starting_structure": "a measured one from the Crystallography Open Database", "before_relaxation": {"space_group": "Pnma", "cell": {"a": 11.013, "b": 7.632, "c": 5.621}, "sites": [["Sr", "4c", 0.0387, 0.25, 0.0377], ["Ta", "8d", 0.1426, 0.5042, 0.5362], ["O", "4c", 0.143, 0.25, 0.469], ["O", "4c", 0.371, 0.25, 0.141], ["O", "8d", 0.025, 0.533, 0.28], ["O", "8d", 0.215, 0.049, 0.859]]}}, "values": {"volume_Å3_per_atom": 13.19, "density_g_per_cm3": 7.63, "formation_energy_eV_per_atom": -3.232, "band_gap_eV": 3.36, "least_direct_gap_eV": 3.36, "magnetic_order": "none"}, "measured": ["Measured at an unlisted temperature: a = 11.013 Å, b = 7.632 Å and c = 5.621 Å (Zhurnal Neorganicheskoi Khimii 38, 1071, 1993; COD 1534928). The relaxed volume is 0.5% larger. In the measured cell, the relaxed fractional coordinates put every atom within 0.05 Å of its measured place."], "notes_on_the_results": {"notes": ["Relaxed SrTa₂O₆: space group Pnma, 36 atoms in the primitive cell, 13.19 Å³ per atom, 7.63 g/cm³", "Neighbours: Sr has 8 O at 2.53 to 2.67 Å [1 more O at 3.43 Å]. Ta has 6 O at 1.92 to 2.13 Å [TaO₆ octahedron, uneven bonds, angles 78 to 100°]. O1 has 2 Ta at 1.99 Å (157° apart) and 1 Sr at 2.67 Å. O2 has 2 Ta at 1.98 Å (144° apart) and 1 Sr at 2.58 Å. O3 has 2 Ta at 1.96 and 2.13 Å (102° apart) and 2 Sr at 2.53 and 2.57 Å. O4 has 2 Ta at 1.92 and 2.03 Å (138° apart) and 1 Sr at 2.64 Å. The shortest Ta–Ta distance is 3.18 Å, Sr–Ta 3.59 Å and Sr–Sr 3.95 Å.", "Formation energy: −3.232 eV per atom, from fcc Sr (space group Fm-3m), bcc Ta (space group Im-3m) and O₂ molecules.", "Magnetism: no moments survive from a start with parallel spins.", "Band gap (vdW-DF3-opt2): 3.36 eV, direct, at Γ."]}, "run_times": {"this_calculation": ["The learned potential PET-MAD, first guess at the structure, which DFT may not use (36 atoms): 10 s on 4 vCPUs (AMD EPYC).", "VASP, vdW-DF3-opt2 single point, 2 runs (36 atoms): 4.5 min (12 k-points, spin-polarised, light settings) and 11 min (48 k-points) on 32 vCPUs (AMD EPYC).", "The learned potential PET-OMat, finite-difference Hessian to precondition DFT's relaxation (36 atoms): 14 s on 4 vCPUs (Intel Xeon).", "VASP, vdW-DF3-opt2 relaxation (36 atoms, 12 k-points, 3 steps): 12 min on 32 vCPUs (AMD EPYC).", "VASP, vdW-DF3-opt2 single point with band energies (36 atoms, 24 k-points, bands at 62 k-points): 16 min on 32 vCPUs (AMD EPYC).", "Together these used 23 vCPU-hours."]}}